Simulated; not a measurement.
{"material": "amorphous Hf₄₀Si₃₆Al₂₄ oxynitride with 45% N", "family": "amorphous high-κ oxides", "design": {"base": "Al", "second": "Si", "second_percent": 36, "third": "Hf", "third_percent": 40, "fourth": null, "fourth_percent": 0, "nitrogen": 45}, "nominal_atomic_percent": {"Al": 9.47, "Hf": 15.78, "N": 27.25, "O": 33.3, "Si": 14.2}, "method": "One cell of this glass, which learned potentials quenched from the melt and DFT then relaxed. One cell's values scatter about the glass's. Springs kept the hot anions from pairing. So fast a quench leaves more disorder than a real glass has, and the composition may really crystallise or unmix. VASP then calculated the cells in r²SCAN+rVV10 at one k-point, without spin. A cell counts as relaxed if no force is over 0.15 eV/Å. A learned potential proposes how the ions follow a strain or a field, and directions in which it slides are pinned. That can leave one cell's modulus a fifth too high. The moduli are Voigt's averages, an upper bound. Neighbours are counted within 1.32 times the cation's usual distance to its three nearest anions, and their means are over the cations. The mean bond length averages each kind of bond's median. The formation energy is from the elements' crystals and molecules, whose runs had their own cutoff and k-meshes, with no correction. The electrons' responses are plain r²SCAN's. The spectrum is of independent electrons on a finer mesh, with the empty bands raised by HSE06's shift. Tauc's line is fitted where α is 30,000 to 200,000 per cm, and no gap is given where it ends well below the cells' lowest transitions. The index is at 633 nm, from ε∞ in a finite field, with that spectrum's dispersion.", "check_against_measurements": {"summary": "Against measurements on dense films and bulk glasses of oxides and oxynitrides, this method's mean error, and its root-mean-square error in a change, were: density 1% low and 5% (45 cases); Young's modulus 18% low and 21% (29 cases); index 1% high and 3% (34 cases); dielectric constant κ 3% low and 37% (76 cases); Tauc gap 13% low and 23% (31 cases, and 1 with no value). Over amorphous materials of all sorts, they were 1% high and 2% for 50 bond lengths, and 1% high and 13% for 53 coordination numbers. No formation energy or thermal conductivity was compared.", "properties": {"density": {"bar": "met", "least_change_taken_as_resolved": "12%"}, "Young's modulus": {"bar": "missed, with an error in a change of 21% (23% among films), against a bar of 11% and 64% for predicting no change", "least_change_taken_as_resolved": "26%"}, "refractive index": {"bar": "missed, with an error in a change of 4.1% among films, against a bar of 3.5% and 19% for predicting no change", "least_change_taken_as_resolved": "7%"}, "dielectric constant κ": {"bar": "missed, with an error in a change of 37% (45% among films), against a bar of 15% and 90% for predicting no change", "least_change_taken_as_resolved": "57%"}, "Tauc gap": {"bar": "missed, with an error in a change of 23%, against a bar of 9% and 39% for predicting no change", "least_change_taken_as_resolved": "26%"}, "mean bond length": {"bar": "missed, with an error in a change of 2.7% among films, against a bar of 2% and 22% for predicting no change", "least_change_taken_as_resolved": "4%"}, "mean coordination number": {"bar": "missed, with an error in a change of 13% (15% among films), against a bar of 10% and 69% for predicting no change", "least_change_taken_as_resolved": "17%"}}}, "atoms_in_the_cell": {"Al": 9, "Hf": 16, "N": 27, "O": 33, "Si": 14}, "density_g_per_cm3": 6.16, "youngs_modulus_gpa": 146.99, "mean_coordination": 4.897, "mean_bond_length_angstrom": 1.951, "formation_energy_ev_per_atom": -2.394, "static_dielectric_constant": 14.542, "refractive_index": 2.083, "tauc_gap_ev": 4.09, "bulk_modulus_gpa": 125.264, "shear_modulus_gpa": 56.343, "electronic_dielectric_constant": 4.177, "hse06_gap_between_levels_at_gamma_ev": 4.035, "failures": [], "structure_from_the_learned_potential": {"cubic_cell_side_angstrom": 10.609, "positions_angstrom": {"Al": [[3.698, 4.802, 9.989], [2.511, 5.475, 6.156], [6.238, 3.783, 8.218], [8.362, 5.45, 4.468], [4.011, 3.116, 6.005], [6.233, 6.699, 8.912], [1.813, 9.01, 3.677], [6.669, 4.567, 1.816], [1.245, 9.549, 0.57]], "Hf": [[3.65, 3.569, 3.068], [9.099, 8.688, 9.699], [9.506, 3.553, 2.356], [7.181, 8.537, 4.206], [6.795, 2.863, 4.776], [5.462, 9.597, 7.148], [4.724, 10.37, 10.26], [8.932, 4.154, 9.389], [0.406, 7.54, 7.064], [1.291, 1.156, 6.082], [9.705, 8.036, 2.655], [2.873, 7.74, 9.265], [1.828, 2.303, 0.508], [4.34, 0.452, 4.47], [7.114, 0.159, 2.0], [7.732, 1.105, 9.489]], "N": [[8.83, 9.785, 3.342], [10.442, 8.229, 0.768], [9.368, 10.571, 8.452], [8.249, 7.074, 5.246], [0.771, 8.172, 9.099], [10.564, 4.234, 7.935], [5.59, 8.964, 1.13], [7.677, 2.756, 8.44], [5.076, 3.67, 9.618], [10.442, 1.647, 3.175], [2.045, 0.072, 4.446], [7.126, 4.447, 3.58], [9.141, 7.648, 7.85], [1.87, 6.265, 0.108], [0.587, 7.746, 4.005], [9.768, 5.534, 3.213], [6.315, 7.711, 7.387], [3.35, 8.202, 3.113], [3.058, 9.079, 0.395], [7.846, 1.704, 3.346], [0.922, 0.566, 10.5], [4.906, 2.432, 4.233], [1.07, 1.739, 8.071], [2.391, 2.112, 2.485], [0.657, 5.608, 5.659], [6.274, 1.271, 0.411], [0.49, 3.885, 1.127]], "O": [[9.471, 0.781, 5.616], [6.258, 10.417, 8.841], [6.114, 10.134, 3.668], [1.14, 10.008, 2.301], [4.467, 6.379, 9.391], [5.623, 3.626, 6.569], [9.616, 2.171, 9.945], [3.183, 4.403, 1.129], [2.714, 3.981, 7.212], [7.953, 9.411, 6.269], [5.98, 6.061, 1.195], [8.127, 3.989, 0.892], [2.22, 6.664, 7.604], [4.315, 9.117, 5.476], [9.678, 6.073, 10.052], [8.295, 10.14, 0.378], [0.257, 9.529, 6.5], [5.326, 3.373, 1.687], [5.655, 7.288, 4.106], [1.818, 5.45, 2.949], [3.251, 1.528, 6.17], [3.79, 1.59, 0.005], [5.777, 0.58, 6.022], [7.247, 7.632, 10.162], [3.287, 6.77, 5.345], [4.086, 0.053, 2.348], [3.948, 9.366, 8.527], [0.632, 2.934, 5.602], [8.849, 4.146, 5.642], [3.239, 4.288, 4.892], [7.664, 7.675, 2.3], [7.195, 5.262, 8.674], [2.224, 3.706, 9.584]], "Si": [[1.463, 3.423, 8.165], [5.168, 2.557, 0.244], [1.357, 0.913, 3.088], [10.604, 1.057, 9.19], [10.385, 4.189, 6.221], [1.667, 5.092, 1.33], [0.618, 6.044, 3.979], [3.992, 9.103, 1.868], [9.177, 0.774, 3.893], [9.36, 10.175, 6.752], [4.178, 7.744, 4.514], [0.387, 6.943, 10.312], [7.883, 7.686, 6.768], [6.554, 7.551, 1.069]]}}, "structure_relaxed_by_dft": {"cubic_cell_side_angstrom": 10.584, "positions_angstrom": {"Al": [[3.647, 4.828, 9.972], [2.52, 5.457, 6.157], [6.217, 3.79, 8.196], [8.333, 5.417, 4.468], [3.996, 3.096, 5.995], [6.215, 6.69, 8.897], [1.818, 8.972, 3.691], [6.637, 4.553, 1.811], [1.24, 9.507, 0.576]], "Hf": [[3.613, 3.59, 3.059], [9.099, 8.662, 9.685], [9.418, 3.526, 2.385], [7.153, 8.506, 4.195], [6.76, 2.799, 4.793], [5.517, 9.632, 7.107], [4.675, 10.375, 10.202], [8.912, 4.157, 9.383], [0.415, 7.528, 6.968], [1.306, 1.099, 6.098], [9.689, 7.982, 2.675], [2.878, 7.757, 9.202], [1.78, 2.295, 0.52], [4.339, 0.458, 4.427], [7.066, 0.158, 1.963], [7.712, 1.129, 9.475]], "N": [[8.804, 9.729, 3.352], [10.439, 8.174, 0.79], [9.334, 10.551, 8.423], [8.238, 7.043, 5.238], [0.763, 8.171, 9.063], [10.541, 4.203, 7.925], [5.592, 8.95, 1.116], [7.659, 2.76, 8.399], [5.042, 3.698, 9.593], [10.422, 1.625, 3.171], [2.068, 0.06, 4.441], [7.156, 4.386, 3.553], [9.152, 7.66, 7.81], [1.888, 6.235, 0.088], [0.586, 7.726, 4.086], [9.743, 5.543, 3.214], [6.305, 7.712, 7.382], [3.363, 8.2, 3.11], [3.063, 9.061, 0.376], [7.828, 1.697, 3.291], [0.876, 0.541, 10.501], [4.876, 2.435, 4.21], [1.101, 1.714, 8.078], [2.395, 2.096, 2.484], [0.663, 5.557, 5.657], [6.239, 1.292, 0.406], [0.446, 3.881, 1.16]], "O": [[9.396, 0.799, 5.588], [6.237, 10.444, 8.813], [6.103, 10.1, 3.665], [1.149, 9.956, 2.309], [4.448, 6.396, 9.365], [5.604, 3.626, 6.544], [9.598, 2.183, 9.905], [3.145, 4.367, 1.13], [2.727, 3.96, 7.212], [7.898, 9.391, 6.247], [5.952, 6.049, 1.188], [8.088, 3.972, 0.876], [2.196, 6.639, 7.587], [4.376, 9.101, 5.456], [9.656, 6.075, 10.001], [8.275, 10.11, 0.381], [0.263, 9.566, 6.473], [5.286, 3.372, 1.691], [5.648, 7.215, 4.084], [1.823, 5.446, 2.951], [3.266, 1.494, 6.182], [3.75, 1.603, 10.577], [5.843, 0.659, 5.97], [7.249, 7.61, 10.134], [3.263, 6.789, 5.356], [4.122, 0.076, 2.305], [3.949, 9.365, 8.458], [0.646, 2.881, 5.621], [8.836, 4.11, 5.625], [3.238, 4.291, 4.898], [7.657, 7.653, 2.295], [7.188, 5.261, 8.645], [2.192, 3.702, 9.586]], "Si": [[1.466, 3.401, 8.154], [5.129, 2.577, 0.237], [1.361, 0.894, 3.091], [10.577, 1.04, 9.168], [10.365, 4.144, 6.221], [1.635, 5.084, 1.328], [0.618, 6.017, 3.992], [3.997, 9.088, 1.853], [9.141, 0.755, 3.866], [9.311, 10.172, 6.728], [4.188, 7.718, 4.502], [0.41, 6.925, 10.265], [7.87, 7.649, 6.76], [6.545, 7.537, 1.062]]}}, "run_times": ["melt and quench on the learned potential PET-MAD-S 1.6 (with VASP's single points, to correct its pressure), 6 runs (99 to 104 atoms): 3,444 to 11,661 s each on 4 vCPUs (AMD EPYC, Intel Xeon).", "r²SCAN+rVV10 relaxation in VASP, 6 runs (99 to 104 atoms): 190 to 596 s each on 16 vCPUs (AMD EPYC, Intel Xeon).", "r²SCAN response to a field in VASP, 4 runs (99 to 104 atoms): 1,277 to 1,743 s each on 16 vCPUs (AMD EPYC).", "r²SCAN+rVV10 force constants in VASP, 4 runs (99 to 104 atoms): 533 to 805 s each on 16 vCPUs (AMD EPYC).", "r²SCAN+rVV10 elastic constants in VASP, 6 runs (99 to 104 atoms): 571 to 1,376 s each on 16 vCPUs (AMD EPYC, Intel Xeon).", "HSE06 levels in VASP, 4 runs (99 to 104 atoms): 117 to 164 s each on 16 vCPUs (AMD EPYC, Intel Xeon).", "r²SCAN optical spectrum in VASP, 4 runs (99 to 104 atoms): 472 to 1,000 s each on 16 vCPUs (AMD EPYC, Intel Xeon)."]}